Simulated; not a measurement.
{"material": "amorphous SiO₂/largely crystalline HfO₂ with an oxide layer of 50% Sm and 50% Sr", "family": "dipole layers between amorphous silica and largely crystalline hafnia", "design": {"dopant": "Sm", "codopant": "Sr", "share": 50}, "added_cations_1e14_per_cm2": {"Sm": 3.63, "Sr": 3.63}, "method": "Learned potentials made this structure. NEP89 quenched the two films, and PET-MAD relaxed them, and then, with every mass set to 25 u, melted the middle of the stack at 5000 K, held it at 3200 K for 4.5 ps, cooled it to 1400 K in 9 ps and then to 100 K, and relaxed it. r²SCAN in our DFT code at 500 eV (PAW, Γ point, dipole correction) then relaxed it for up to 12 steps, towards 0.12 eV/Å. Atoms tagged 0 stayed where the potentials put them, and those tagged 2 moved as one body. The undoped stacks' and crystalline oxides' values were calculated beforehand in our DFT code, with the same PAW files. A threshold shift is the vacuum step of a blank, which is the same stack with a layer of HfO₂, less this stack's. The learned potential is poor for open 4f shells, so it melted Y in place of Sm, and only the DFT relaxation tells the two apart. There Sm is trivalent, with its 4f electrons held in the core, so their levels are left out of the gap.", "check_against_measurements": "This method missed its check: for six elements, differences between mean shifts were 0.32 V off, where 0.25 was allowed and predicting no change gives 0.44. That supports a large change's direction, and not its size. The other quantities are unchecked. No measured shift was compared for Sm. Measured with Sr alone, in other stacks: the most negative of five caps of unknown dose (Kirsch et al., Applied Physics Letters, 2008), whose shifts were 0.25 to 0.6 V in size (Sivasubramani et al., VLSI Symposium 2007).", "limits": "There is no silicon channel, gate metal or fixed charge, and the layer was put at the interface by hand. The potentials have no explicit long-range electrostatics. PET-MAD's energies favour large dipoles more than r²SCAN's do, so it probably exaggerates differences between layers. The slab's free faces can set its gap. The melt's height is fixed by an assumed volume for each oxide, which the added thickness mostly repeats.", "note": "This is one small glass. Its step scatters from glass to glass by 0.6 to 1.2 V, depending on the layer, so only the mean of many is a prediction. A state's shares are as our DFT code divides it among the atoms, and another division would give other shares.", "caution": "Some of these results are doubtful; see the notes after them.", "zero_of_the_shifts": "The blank only adds HfO₂ to HfO₂, which should shift nothing, yet its vacuum step lies 0.26 ± 0.05 V from that of the stack with no layer, for an unknown cause. So the zero of these shifts is unsure by about that much, and those from the blank were mostly more negative than the measured ones.", "threshold_shift_of_all_cells_V": {"mean": -0.923, "standard_error": 0.067, "cells": 128, "mean_from_the_stack_with_no_layer": -0.659}, "r2SCAN": {"vacuum_step_hafnia_less_silica_eV": -0.04, "slab_gap_eV": 3.593, "highest_filled_state_shares": {"O": 0.95, "Si": 0.0, "Hf": 0.02, "Sm": 0.02, "Sr": 0.01}, "lowest_empty_state_shares": {"O": 0.63, "Si": 0.13, "Hf": 0.02, "Sm": 0.02, "Sr": 0.2}, "threshold_shift_V": -1.33, "largest_force_left_eV_per_angstrom": 0.206, "dopants": {"Sm": {"effective_coordination_number": 5.55, "oxygen_bond_angstrom": 2.343, "share_of_its_oxygens_on_Si": 0.3, "share_of_its_oxygens_on_Hf": 0.8}, "Sr": {"effective_coordination_number": 4.98, "oxygen_bond_angstrom": 2.486, "share_of_its_oxygens_on_Si": 0.58, "share_of_its_oxygens_on_Hf": 0.42}}, "Si_O_Si_bridges": 44, "oxygens_on_one_Si": 8, "O_O_bonds": 0}, "structure_from_the_learned_potentials": {"cell_angstrom": [10.5, 10.5, 29.0], "elements": "O O Si O O O O Si Si O O Si O O O Si O O Si Si Si O O Si O O O Si O O Si Si O O O O O Si Si O O O Si Si O O Si O O Si O O O O O O O O O Si O Si Si O O O O Si Si O O Si Hf O O O Hf Hf O O O Hf O Hf O Hf Hf O O Hf Hf O O O O Hf O O O O Hf Hf O Hf Hf O O O O O O O O O Hf Hf Hf Hf O O O O O Hf O O Hf O O O O Hf O O O Hf Hf O O O Hf O O O Sm O Sr O O O Sm Sr Sr O O O O Sm Sm O Sr O", "tags": "100010111010110001101101111100110011101101010001000101011110010100001000112212121111212222222122211212122112112211121222122111111112122211221221111111111111111111", "positions_angstrom": [[8.996, 2.07, 10.72], [0.514, 7.755, 7.932], [7.578, 5.099, 5.971], [5.448, 2.96, 7.325], [0.116, 0.15, 10.973], [6.96, 9.418, 5.754], [8.321, 6.926, 11.533], [8.082, 3.271, 11.265], [3.404, 0.083, 9.363], [1.35, 4.02, 5.386], [1.845, 5.316, 16.3], [0.034, 3.964, 6.371], [0.977, 2.362, 9.818], [4.622, 2.252, 12.142], [3.249, 5.728, 5.617], [6.077, 6.374, 8.225], [7.47, 6.648, 5.397], [9.768, 6.09, 9.571], [10.239, 1.4, 9.896], [3.808, 7.034, 6.381], [5.644, 4.672, 10.451], [6.952, 3.762, 10.24], [5.039, 7.69, 5.552], [1.927, 0.043, 14.851], [0.513, 6.21, 11.882], [6.396, 0.749, 10.894], [4.746, 9.732, 9.52], [4.73, 6.445, 12.682], [6.71, 7.757, 7.658], [0.316, 5.029, 7.562], [6.295, 10.228, 9.617], [1.514, 10.094, 11.614], [4.504, 6.445, 7.755], [2.979, 3.756, 7.458], [5.233, 5.032, 11.958], [2.746, 0.336, 10.85], [9.09, 4.473, 11.667], [4.164, 3.02, 8.282], [9.539, 5.955, 11.161], [1.818, 9.015, 15.388], [4.05, 3.232, 5.134], [1.838, 6.312, 9.644], [5.555, 2.891, 5.719], [7.298, 8.194, 11.575], [9.461, 0.794, 8.565], [3.743, 1.508, 8.69], [9.966, 0.881, 7.035], [7.086, 8.88, 10.103], [0.534, 10.145, 6.723], [2.902, 4.169, 5.866], [2.411, 9.718, 8.462], [6.012, 6.11, 9.793], [6.595, 4.036, 5.206], [5.639, 9.454, 16.111], [0.008, 2.388, 6.759], [7.98, 9.266, 12.544], [5.871, 7.634, 12.307], [3.253, 6.597, 11.885], [1.6, 8.518, 11.33], [0.559, 6.25, 8.573], [9.084, 4.483, 5.805], [5.999, 1.532, 12.333], [1.488, 8.949, 7.376], [4.418, 3.91, 9.648], [8.576, 0.774, 6.225], [6.12, 1.372, 5.544], [6.996, 5.216, 7.506], [7.029, 0.372, 6.48], [1.838, 6.922, 11.188], [2.605, 8.134, 6.491], [6.599, 0.377, 8.104], [6.583, 7.89, 6.033], [5.192, 1.431, 15.666], [5.401, 1.945, 20.023], [6.461, 5.502, 23.858], [1.542, 0.254, 22.052], [4.212, 3.744, 19.726], [2.653, 9.001, 22.334], [8.118, 5.396, 20.223], [9.318, 3.753, 21.853], [0.015, 6.734, 17.84], [1.588, 5.522, 18.402], [8.298, 2.038, 20.086], [9.458, 3.907, 19.698], [4.018, 2.004, 23.822], [4.011, 0.3, 19.604], [0.066, 0.251, 23.439], [4.072, 0.255, 21.858], [9.267, 2.004, 23.813], [2.656, 2.004, 22.343], [7.903, 5.502, 22.33], [9.266, 5.507, 23.809], [6.462, 8.997, 23.858], [7.092, 1.934, 16.395], [1.21, 2.002, 23.866], [5.317, 0.249, 23.443], [4.069, 3.751, 21.859], [2.977, 7.132, 18.049], [3.477, 0.399, 15.147], [6.788, 3.75, 22.051], [4.09, 7.316, 19.714], [5.316, 7.249, 23.436], [3.034, 3.91, 18.109], [5.316, 3.75, 23.444], [7.904, 2.001, 22.336], [6.097, 0.724, 13.762], [3.058, 9.007, 20.315], [1.539, 3.752, 22.053], [5.621, 3.8, 18.184], [5.084, 8.967, 18.838], [9.316, 7.251, 21.847], [6.789, 0.251, 22.049], [0.365, 3.739, 18.222], [2.652, 0.005, 18.109], [9.135, 0.047, 19.668], [0.064, 3.752, 23.442], [6.811, 8.615, 17.63], [2.653, 5.504, 22.336], [1.208, 5.505, 23.86], [9.32, 0.256, 21.851], [0.169, 5.546, 20.036], [4.067, 7.25, 21.852], [6.461, 1.998, 23.862], [6.709, 2.058, 18.476], [4.461, 3.167, 15.449], [7.959, 7.153, 18.458], [9.093, 1.586, 16.287], [10.108, 1.097, 18.06], [5.658, 6.675, 17.372], [7.636, 0.02, 18.233], [9.555, 2.922, 15.012], [0.064, 7.252, 23.434], [10.41, 9.058, 19.272], [1.535, 7.252, 22.042], [4.019, 9.0, 23.809], [7.903, 9.001, 22.328], [6.777, 5.466, 18.579], [8.155, 3.872, 18.109], [6.787, 7.251, 22.041], [1.21, 8.999, 23.858], [9.546, 7.271, 19.684], [9.268, 9.003, 23.804], [4.017, 5.505, 23.814], [8.05, 8.183, 16.1], [7.143, 9.269, 14.536], [0.98, 1.044, 15.698], [10.006, 5.04, 16.016], [8.883, 0.032, 15.137], [4.504, 6.287, 14.236], [7.33, 2.572, 12.52], [4.0, 5.13, 16.162], [9.398, 1.059, 13.105], [10.357, 8.94, 16.791], [2.808, 2.002, 20.052], [1.489, 0.091, 13.182], [4.966, 1.117, 17.703], [8.081, 8.942, 20.293], [1.735, 1.983, 17.782], [3.584, 9.019, 16.828], [5.36, 5.631, 19.961], [2.695, 3.076, 11.353], [2.857, 5.519, 20.171]]}, "structure_after_r2SCAN": {"cell_angstrom": [10.5, 10.5, 29.0], "elements": "O O Si O O O O Si Si O O Si O O O Si O O Si Si Si O O Si O O O Si O O Si Si O O O O O Si Si O O O Si Si O O Si O O Si O O O O O O O O O Si O Si Si O O O O Si Si O O Si Hf O O O Hf Hf O O O Hf O Hf O Hf Hf O O Hf Hf O O O O Hf O O O O Hf Hf O Hf Hf O O O O O O O O O Hf Hf Hf Hf O O O O O Hf O O Hf O O O O Hf O O O Hf Hf O O O Hf O O O Sm O Sr O O O Sm Sr Sr O O O O Sm Sm O Sr O", "tags": "100010111010110001101101111100110011101101010001000101011110010100001000112212121111212222222122211212122112112211121222122111111112122211221221111111111111111111", "positions_angstrom": [[9.028, 2.08, 10.765], [0.514, 7.755, 7.932], [7.578, 5.099, 5.971], [5.448, 2.96, 7.325], [0.048, 0.059, 10.76], [6.96, 9.418, 5.754], [8.338, 6.882, 11.551], [8.084, 3.23, 11.346], [3.428, 0.072, 9.341], [1.35, 4.02, 5.386], [1.288, 4.83, 15.874], [0.034, 3.964, 6.371], [0.965, 2.36, 9.807], [4.725, 2.354, 11.848], [3.249, 5.728, 5.617], [6.077, 6.374, 8.225], [7.47, 6.648, 5.397], [9.772, 6.072, 9.574], [10.216, 1.412, 9.881], [3.808, 7.034, 6.381], [5.628, 4.642, 10.492], [6.966, 3.763, 10.323], [5.039, 7.69, 5.552], [1.689, -0.533, 14.487], [0.557, 6.16, 11.833], [6.46, 0.711, 10.812], [4.758, 9.703, 9.486], [4.686, 6.498, 12.659], [6.71, 7.757, 7.658], [0.316, 5.029, 7.562], [6.316, 10.171, 9.586], [1.416, 9.949, 11.338], [4.504, 6.445, 7.755], [2.979, 3.756, 7.458], [5.214, 5.078, 11.986], [2.718, 0.273, 10.802], [9.088, 4.456, 11.753], [4.164, 3.02, 8.282], [9.554, 5.914, 11.166], [1.369, 8.456, 14.938], [4.05, 3.232, 5.134], [1.866, 6.176, 9.568], [5.555, 2.891, 5.719], [7.338, 8.176, 11.552], [9.461, 0.794, 8.565], [3.743, 1.508, 8.69], [9.966, 0.881, 7.035], [7.084, 8.805, 10.064], [0.534, 10.145, 6.723], [2.902, 4.169, 5.866], [2.411, 9.718, 8.462], [6.01, 6.069, 9.787], [6.595, 4.036, 5.206], [5.356, 9.002, 15.982], [0.008, 2.388, 6.759], [8.049, 9.261, 12.471], [5.908, 7.636, 12.339], [3.283, 6.699, 11.766], [1.514, 8.414, 10.933], [0.559, 6.25, 8.573], [9.084, 4.483, 5.805], [5.975, 1.48, 12.207], [1.488, 8.949, 7.376], [4.417, 3.922, 9.63], [8.576, 0.774, 6.225], [6.12, 1.372, 5.544], [6.996, 5.216, 7.506], [7.029, 0.372, 6.48], [1.854, 6.858, 11.071], [2.605, 8.134, 6.491], [6.599, 0.377, 8.104], [6.583, 7.89, 6.033], [4.62, 1.002, 15.318], [4.734, 1.424, 19.668], [5.779, 4.907, 23.432], [0.86, -0.341, 21.626], [3.58, 3.185, 19.346], [1.971, 8.406, 21.908], [7.459, 4.727, 19.819], [8.637, 3.157, 21.428], [-0.358, 6.405, 17.506], [0.978, 4.967, 18.032], [7.64, 1.497, 19.746], [8.858, 3.325, 19.328], [3.336, 1.409, 23.396], [3.31, -0.364, 19.156], [-0.616, -0.344, 23.013], [3.39, -0.34, 21.432], [8.585, 1.409, 23.388], [1.974, 1.409, 21.917], [7.221, 4.906, 21.904], [8.584, 4.912, 23.384], [5.78, 8.402, 23.433], [6.433, 1.549, 16.054], [0.528, 1.407, 23.44], [4.635, -0.347, 23.017], [3.387, 3.156, 21.433], [2.536, 6.413, 17.632], [3.282, -0.397, 14.664], [6.106, 3.154, 21.625], [3.536, 6.752, 19.322], [4.634, 6.654, 23.01], [2.442, 3.408, 17.706], [4.635, 3.155, 23.018], [7.222, 1.406, 21.91], [5.775, 0.547, 13.516], [2.378, 8.382, 19.869], [0.857, 3.157, 21.627], [4.976, 3.3, 17.748], [4.553, 8.448, 18.578], [8.634, 6.656, 21.421], [6.107, -0.345, 21.623], [-0.272, 3.233, 17.779], [2.087, -0.722, 17.596], [8.514, -0.437, 19.311], [-0.618, 3.157, 23.016], [6.443, 8.106, 17.513], [1.971, 4.908, 21.91], [0.526, 4.909, 23.434], [8.638, -0.34, 21.425], [-0.47, 4.983, 19.624], [3.385, 6.654, 21.426], [5.779, 1.403, 23.436], [6.013, 1.49, 18.161], [3.662, 2.614, 14.952], [7.532, 6.398, 17.993], [8.467, 1.655, 16.276], [9.571, 0.637, 17.814], [5.155, 6.283, 17.125], [6.992, -0.351, 17.946], [9.184, 2.779, 14.93], [-0.618, 6.656, 23.008], [9.833, 8.592, 19.065], [0.854, 6.657, 21.616], [3.337, 8.405, 23.383], [7.221, 8.406, 21.902], [6.178, 4.884, 18.22], [7.553, 3.157, 17.723], [6.105, 6.656, 21.615], [0.528, 8.404, 23.433], [9.024, 6.76, 19.27], [8.586, 8.407, 23.378], [3.335, 4.909, 23.388], [7.869, 7.974, 16.054], [6.965, 9.149, 14.457], [0.811, 0.587, 15.23], [9.534, 5.102, 15.464], [8.545, 0.034, 15.156], [4.285, 6.358, 14.191], [7.321, 2.458, 12.552], [3.459, 4.616, 15.895], [9.459, 0.906, 13.234], [10.16, 8.83, 16.634], [2.158, 1.412, 19.6], [1.291, -0.265, 12.9], [4.237, 0.675, 17.315], [7.384, 8.338, 19.715], [1.268, 1.476, 17.33], [3.311, 8.196, 16.272], [4.756, 5.051, 19.595], [2.63, 2.966, 11.419], [2.215, 4.931, 19.78]]}, "notes_on_the_results": {"known_limit": "Where our DFT code holds a lanthanide's 4f shell in the core, it uses pslibrary's PAW files with an added f projector. That projector was set by agreement with VASP, so a repeat in VASP isn't wholly independent. "}, "run_times": ["melt and quench of 2 cells with the learned potential PET-MAD, 64 runs (162 atoms): 2,085 to 5,682 s each on 4 vCPUs (AMD EPYC, Intel Xeon).", "r²SCAN relaxation in our DFT code, 128 runs (162 atoms): 158 to 825 s each on 16 vCPUs (AMD EPYC, Intel Xeon).", "HSE06 single point in our DFT code, 4 runs (162 atoms): 717 to 1,024 s each on 16 vCPUs (Intel Xeon)."]}